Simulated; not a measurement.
{"series": "Capture at the levels of Mn_Ga in wurtzite GaN", "what_changes": "the charge", "about": "These values are gathered from the members' own records, and the series may have further members that aren't given here. A pair of members is compared in the methods that have both. The methods disagree on it if two put it in opposite orders, each by more than any stated margin, and it's otherwise too close to tell if one is within that margin. Signs are counted likewise. A percentage is null where the mean size is within the margin. Agreement between methods doesn't show that they're right.", "quantities": [{"quantity": "the level above the valence band, in eV", "methods_and_checks": ["DFT, in supercells of 120 to 224 sites, with the screened hybrid HSE06, r²SCAN with 1/ε∞ of exact exchange (DD-r²SCAN), the middle-range hybrid HISS and plain r²SCAN. Each has its own band edges and its own curves, along the line between the two charges' minima. A small v is a vacancy. HSE06's levels passed their lab check, missing 55 measured ones, mostly in Si, Ge and GaN, by 0.13 eV on average (10% of the gap), while HISS's and r²SCAN's failed it. HSE06's differences within a host missed by 0.14 eV, nearly their own mean size, its only three in oxides were about 0.4 eV too shallow, and no gate oxide or silicon nitride was checked."], "members": [{"member": "(+2/+1)", "HSE06": 0.46, "DD-r²SCAN": 0.59, "HISS": 0.43, "r²SCAN": 0.39}, {"member": "(+1/0)", "HSE06": 0.87, "DD-r²SCAN": 1.03, "HISS": 0.85, "r²SCAN": 0.81}, {"member": "(0/-1)", "HSE06": 1.61, "DD-r²SCAN": 1.76, "HISS": 1.68, "r²SCAN": 1.42}], "agreement": {"margin": 0.03, "all methods": {"on_each_member's_sign": {"agree": 3, "disagree": 0}, "on_each_pair's_order": {"agree": 3, "disagree": 0}}, "DD-r²SCAN against HSE06": {"on_each_member's_sign": {"agree": 3, "disagree": 0}, "on_each_pair's_order": {"agree": 3, "disagree": 0}, "mean_difference": 0.147, "mean_absolute_difference_as_percent_of_the_mean_size": 15.0, "mean_absolute_difference_in_changes_between_members_as_percent_of_their_mean_size": 2.6}, "HISS against HSE06": {"on_each_member's_sign": {"agree": 3, "disagree": 0}, "on_each_pair's_order": {"agree": 3, "disagree": 0}, "mean_difference": 0.00667, "mean_absolute_difference_as_percent_of_the_mean_size": 4.1, "mean_absolute_difference_in_changes_between_members_as_percent_of_their_mean_size": 8.7}, "r²SCAN against HSE06": {"on_each_member's_sign": {"agree": 3, "disagree": 0}, "on_each_pair's_order": {"agree": 3, "disagree": 0}, "mean_difference": -0.107, "mean_absolute_difference_as_percent_of_the_mean_size": 10.9, "mean_absolute_difference_in_changes_between_members_as_percent_of_their_mean_size": 11.3}}}, {"quantity": "the mean of the two charges' relaxation energies, in eV", "methods_and_checks": ["DFT, in supercells of 120 to 224 sites, with the screened hybrid HSE06, r²SCAN with 1/ε∞ of exact exchange (DD-r²SCAN), the middle-range hybrid HISS and plain r²SCAN. Each has its own band edges and its own curves, along the line between the two charges' minima. A small v is a vacancy. These missed their lab check: 20 in HSE06, mostly in GaN, were too large by 0.17 eV on average (53% of their mean), as an offset and not a factor, though changes within a host were good to 28%."], "members": [{"member": "(+2/+1)", "HSE06": 0.7, "DD-r²SCAN": 0.69, "HISS": 0.73, "r²SCAN": 0.62}, {"member": "(+1/0)", "HSE06": 0.65, "DD-r²SCAN": 0.64, "HISS": 0.67, "r²SCAN": 0.58}, {"member": "(0/-1)", "HSE06": 0.69, "HISS": 0.76, "r²SCAN": 0.6}]}, {"quantity": "the classical barrier to capturing an electron, in eV, where the level is in the gap and the curves give one under 2.5", "methods_and_checks": ["DFT, in supercells of 120 to 224 sites, with the screened hybrid HSE06, r²SCAN with 1/ε∞ of exact exchange (DD-r²SCAN), the middle-range hybrid HISS and plain r²SCAN. Each has its own band edges and its own curves, along the line between the two charges' minima. A small v is a vacancy. These missed their lab check: half of 16 in HSE06 were 0.12 to 2.3 eV where the measured activation energy is under 0.09, so a high one doesn't show that the real capture is slow."], "members": [{"member": "(+2/+1)", "note": "HSE06's, DD-r²SCAN's and r²SCAN's rest on an extended curve."}, {"member": "(+1/0)", "note": "HSE06's, DD-r²SCAN's, HISS's and r²SCAN's rest on an extended curve."}, {"member": "(0/-1)", "r²SCAN": 0.04}]}, {"quantity": "the classical barrier to capturing a hole, in eV, where the level is in the gap and the curves give one under 2.5", "methods_and_checks": ["DFT, in supercells of 120 to 224 sites, with the screened hybrid HSE06, r²SCAN with 1/ε∞ of exact exchange (DD-r²SCAN), the middle-range hybrid HISS and plain r²SCAN. Each has its own band edges and its own curves, along the line between the two charges' minima. A small v is a vacancy. These missed their lab check: half of 16 in HSE06 were 0.12 to 2.3 eV where the measured activation energy is under 0.09, so a high one doesn't show that the real capture is slow."], "members": [{"member": "(+2/+1)", "HSE06": 0.02, "DD-r²SCAN": 0.0, "HISS": 0.02, "r²SCAN": 0.02}, {"member": "(+1/0)", "note": "HSE06's, DD-r²SCAN's, HISS's and r²SCAN's rest on an extended curve.", "HSE06": 0.04, "HISS": 0.04, "r²SCAN": 0.04}, {"member": "(0/-1)", "note": "HSE06's, DD-r²SCAN's and r²SCAN's rest on an extended curve."}]}]}